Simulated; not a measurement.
{"material": "Y₂C on 3C-SiC(110)", "family": "contacts to silicon carbide", "design": {"semiconductor": "3C-SiC", "face": "(110)", "contact": "Y2C"}, "name": "Y₂C on 3C-SiC(110)", "semiconductor": "3C-SiC", "semiconductor_face": "(110)", "contact": "Y2C", "contact_structure": "relaxed from COD 1531888", "contact_space_group": "R-3m", "spin": "none, so any magnetic order is left out", "terminating_element": null, "segregated_element": null, "method": "Periodic cells of alternating semiconductor and contact, each with two interfaces and its own orientation of the contact, which takes the strain. The learned potential PET-MAD chose each cell's endings and arrangement. Our DFT code then relaxed all but the semiconductor's middle in r²SCAN (PAW, 480 eV). A barrier joins r²SCAN's Fermi level to the bulk's HSE06 band edges through the electrostatic potential in that middle, with spin–orbit coupling in the valence edge. It and the interface energy are means of the cell's two interfaces. The interface energy is against the bulk semiconductor and the strained contact, whose strain energy is the learned potential's, at the chemical potentials given, which are in the middle of any range that is left free, and against the pure element for any added atoms. That with no reservoir has each cell at the potentials that favour it least, of those that the two crystals allow. A relaxation has settled once its forces are under 0.12 eV/Å and the next step promises under 0.03 eV, or once they are under 0.35 eV/Å and two steps have gained under 0.03 eV.", "check_against_measurements": {"summary": "This method failed its comparison with measurements on such contacts. Against 8 published barriers of cleanly laid or reacted contacts on bare 6H-SiC, it was 0.39 eV off (root mean square), and 0.18 eV too high on average. Seven more, on oxygen-covered 3C-SiC, were 0.71 eV too low. Over all 15, the difference between two contacts was 0.51 eV off, which is worse than the 0.41 eV of predicting none, and had the right sign in only 12 of 23 pairs that differ by 0.2 eV or more. Most compounds, and interface energies, are unchecked. The calculated gaps are 0.11 to 0.14 eV under the measured ones in Hara's thesis (Kyoto University). So these values are this method's, and aren't known to be a real contact's.", "properties": {}}, "notes": ["every interface is clean and at 0 K; the search lets the outer 3 to 4 Å of each crystal mix, which for a reactive metal can take up most or all of the contact, as that may be only 11 Å thick", "the search is short and can miss the lowest arrangement, and the barriers have no image lowering or band bending", "the k-mesh is shifted to leave out the zone's centre, so states at a band's very edge aren't sampled; a negative barrier means that the Fermi level lies in the band, and its size is rough", "VASP supplied the band edges' small steps from the k-mesh to the true extrema, and the spin–orbit shift"], "electron_barrier_eV": 1.0, "hole_barrier_eV": 1.23, "hse06_band_gap_eV": 2.22, "interface_energy_J_per_m2": 1.19, "interface_energy_with_no_reservoir_J_per_m2": 1.19, "values_are": "means over the cells", "cells_without_a_result": 0, "barrier_standard_error_eV": 0.19, "barrier_standard_error_is": "from the 0.27 eV by which such a contact's cells usually scatter", "chemical_potentials_against_the_elements_eV": {"Si": -0.36, "C": -0.36, "Y": -0.53}, "cells": [{"contact_face": "(0001)", "contact_strains_percent": [-1.7, -3.7], "area_angstrom2": 53.6, "formula": "C71Si56Y30", "electron_barrier_eV": 1.0, "hole_barrier_eV": 1.23, "interface_energy_J_per_m2": 1.2, "k_mesh": [6, 4, 1], "largest_force_eV_per_angstrom": 0.096, "relaxation_settled": true, "thickest_mixed_layer_angstrom": 0.0, "contact_atoms": 45, "contact_atoms_over_3.6_angstrom_from_the_semiconductors": 35, "structure_from_the_learned_potential": {"lattice_angstrom": [[-6.157, 0.0, 0.0], [-3.079, -8.707, 0.0], [2.197, 0.188, 39.896]], "species": ["Y", "Y", "Y", "Y", "Y", "C", "C", "C", "C", "C", "Y", "Y", "Y", "Y", "Y", "C", "C", "C", "Si", "Si", "Si", "Si", "C", "Si", "Si", "Si", "C", "C", "C", "C", "Si", "C", "Si", "C", "C", "Si", "Si", "Si", "C", "Si", "Si", "C", "Si", "C", "C", "C", "Si", "Si", "C", "Si", "C", "Si", "C", "Si", "C", "Si", "C", "Si", "C", "Si", "C", "Si", "C", "Si", "C", "Si", "C", "Si", "C", "Si", "C", "Si", "C", "Si", "C", "Si", "C", "Si", "C", "Si", "C", "Si", "C", "Si", "C", "Si", "C", "Si", "C", "Si", "C", "Si", "C", "Si", "C", "Si", "C", "Si", "C", "Si", "C", "Si", "C", "Si", "C", "Si", "C", "Si", "C", "Si", "C", "Si", "C", "C", "C", "C", "Si", "Si", "Si", "C", "Si", "Si", "Si", "Si", "C", "C", "C", "Y", "Y", "Y", "Y", "Y", "C", "C", "C", "C", "C", "Y", "Y", "Y", "Y", "Y", "Y", "Y", "Y", "Y", "Y", "C", "C", "C", "C", "C", "Y", "Y", "Y", "Y", "Y"], "cartesian_positions_angstrom": [[-5.145, -4.275, -16.57], [-5.169, -0.789, -16.567], [-8.255, -6.019, -16.556], [-5.144, -7.764, -16.554], [-2.084, -2.531, -16.547], [-7.222, -7.778, -15.299], [-4.134, -2.526, -15.293], [-7.216, -4.277, -15.263], [-4.102, -6.0, -15.234], [-1.046, -0.781, -15.224], [-6.182, -6.034, -13.915], [-6.163, -2.551, -13.865], [-3.108, -0.771, -13.794], [-3.094, -7.794, -13.745], [-3.091, -4.239, -13.746], [-6.15, -1.078, -11.668], [-3.088, -5.491, -11.591], [-6.16, -5.396, -11.572], [-1.585, -2.083, -11.484], [-4.644, -6.477, -11.473], [-7.685, -6.462, -11.461], [-4.572, -2.086, -11.458], [-3.079, -1.04, -11.45], [-9.235, -8.719, -10.09], [-3.079, -4.377, -10.073], [-6.158, -4.346, -10.054], [-1.547, -3.277, -10.02], [-4.612, -3.281, -10.008], [-4.617, -7.628, -9.992], [-7.698, -7.626, -9.992], [-6.158, -8.692, -9.99], [-6.157, -1.088, -8.506], [-1.543, -2.176, -8.476], [-3.078, -5.433, -8.486], [-6.158, -5.436, -8.483], [-4.615, -2.177, -8.47], [-4.614, -6.523, -8.467], [-7.701, -6.523, -8.465], [-3.08, -1.086, -8.449], [-3.079, -8.708, -6.95], [-3.079, -4.35, -6.94], [-1.539, -3.264, -6.931], [-6.157, -4.353, -6.939], [-4.619, -3.264, -6.927], [-4.617, -7.617, -6.926], [-7.698, -7.618, -6.926], [-6.157, -8.706, -6.921], [-7.698, -6.529, -5.389], [-6.157, -1.086, -5.396], [-4.617, -6.529, -5.389], [-3.078, -1.088, -5.382], [-4.619, -2.176, -5.389], [-6.158, -5.44, -5.392], [-1.538, -2.177, -5.391], [-3.079, -5.439, -5.392], [-6.157, -4.354, -3.848], [-7.696, -7.619, -3.848], [-3.079, -4.354, -3.848], [-4.618, -7.619, -3.848], [-3.079, 0.0, -3.848], [-4.618, -3.265, -3.848], [0.0, 0.0, -3.848], [-1.539, -3.265, -3.848], [-4.618, -2.177, -2.309], [-6.157, -5.442, -2.309], [-1.539, -2.177, -2.309], [-3.079, -5.442, -2.309], [-4.618, -6.531, -2.309], [-3.079, -1.088, -2.309], [-7.696, -6.531, -2.309], [-6.157, -1.088, -2.309], [-3.079, 0.0, -0.77], [-4.618, -3.265, -0.77], [0.0, 0.0, -0.77], [-1.539, -3.265, -0.77], [-3.079, -4.354, -0.77], [-4.618, -7.619, -0.77], [-6.157, -4.354, -0.77], [-7.696, -7.619, -0.77], [-4.618, -6.531, 0.77], [-3.079, -1.088, 0.77], [-7.696, -6.531, 0.77], [-6.157, -1.088, 0.77], [-1.539, -2.177, 0.77], [-3.079, -5.442, 0.77], [-4.618, -2.177, 0.77], [-6.157, -5.442, 0.77], [-3.079, -4.354, 2.309], [-4.618, -7.619, 2.309], [-6.157, -4.354, 2.309], [-7.696, -7.619, 2.309], [0.0, 0.0, 2.309], [-1.539, -3.265, 2.309], [-3.079, 0.0, 2.309], [-4.618, -3.265, 2.309], [-1.539, -2.177, 3.848], [-3.079, -5.442, 3.848], [-4.618, -2.177, 3.848], [-6.157, -5.442, 3.848], [-7.696, -6.531, 3.848], [-6.157, -1.088, 3.848], [-4.618, -6.531, 3.848], [-3.079, -1.088, 3.848], [0.004, 0.008, 5.384], [-1.539, -3.266, 5.369], [-3.083, 0.007, 5.385], [-4.618, -3.265, 5.415], [-6.159, -4.355, 5.389], [-7.697, -7.61, 5.398], [-3.076, -4.355, 5.393], [-4.618, -7.612, 5.397], [-1.54, -2.162, 6.909], [-3.081, -1.099, 6.909], [-6.156, -1.096, 6.91], [-6.164, -5.459, 6.926], [-3.072, -5.455, 6.936], [-4.617, -6.525, 6.971], [-7.697, -6.555, 6.987], [-4.62, -2.19, 7.004], [-1.539, -3.222, 8.367], [-6.2, -4.267, 8.378], [-3.089, -8.646, 8.382], [-6.13, -8.655, 8.388], [-3.033, -4.265, 8.401], [-4.615, -7.577, 8.487], [-7.688, -7.67, 8.505], [-4.626, -3.256, 8.584], [-7.678, -6.412, 10.654], [-4.594, -1.261, 10.656], [-1.499, -2.948, 10.708], [-4.604, -4.73, 10.778], [-4.585, -8.214, 10.829], [-3.564, -2.959, 12.134], [-6.666, -8.177, 12.143], [-3.554, -6.456, 12.176], [-6.633, -4.706, 12.201], [-0.467, -1.251, 12.212], [-2.523, -4.711, 13.463], [-2.542, -1.236, 13.471], [-8.666, -8.198, 13.472], [-5.593, -2.97, 13.485], [-5.62, -6.456, 13.487], [-7.04, -7.585, 17.004], [-3.961, -5.842, 17.002], [-7.041, -4.103, 16.997], [-3.96, -2.359, 17.003], [-0.884, -0.62, 17.001], [-2.934, -0.614, 18.384], [-2.935, -7.58, 18.38], [-6.013, -5.838, 18.384], [-2.932, -4.097, 18.38], [-6.014, -2.356, 18.383], [-8.057, -5.844, 19.752], [-4.979, -4.101, 19.75], [-1.899, -2.362, 19.757], [-4.98, -0.618, 19.754], [-4.978, -7.585, 19.754]]}, "structure_relaxed_in_r2scan": {"lattice_angstrom": [[-6.157, 0.0, 0.0], [-3.079, -8.707, 0.0], [2.497, -0.078, 39.797]], "species": ["Y", "Y", "Y", "Y", "Y", "C", "C", "C", "C", "C", "Y", "Y", "Y", "Y", "Y", "C", "C", "C", "Si", "Si", "Si", "Si", "C", "Si", "Si", "Si", "C", "C", "C", "C", "Si", "C", "Si", "C", "C", "Si", "Si", "Si", "C", "Si", "Si", "C", "Si", "C", "C", "C", "Si", "Si", "C", "Si", "C", "Si", "C", "Si", "C", "Si", "C", "Si", "C", "Si", "C", "Si", "C", "Si", "C", "Si", "C", "Si", "C", "Si", "C", "Si", "C", "Si", "C", "Si", "C", "Si", "C", "Si", "C", "Si", "C", "Si", "C", "Si", "C", "Si", "C", "Si", "C", "Si", "C", "Si", "C", "Si", "C", "Si", "C", "Si", "C", "Si", "C", "Si", "C", "Si", "C", "Si", "C", "Si", "C", "Si", "C", "C", "C", "C", "Si", "Si", "Si", "C", "Si", "Si", "Si", "Si", "C", "C", "C", "Y", "Y", "Y", "Y", "Y", "C", "C", "C", "C", "C", "Y", "Y", "Y", "Y", "Y", "Y", "Y", "Y", "Y", "Y", "C", "C", "C", "C", "C", "Y", "Y", "Y", "Y", "Y"], "cartesian_positions_angstrom": [[-5.143, -4.369, -16.574], [-5.167, -0.88, -16.56], [-8.263, -6.117, -16.517], [-5.144, -7.854, -16.513], [-2.071, -2.628, -16.538], [-7.232, -7.87, -15.214], [-4.135, -2.634, -15.351], [-7.191, -4.383, -15.267], [-4.109, -6.092, -15.225], [-1.011, -0.86, -15.241], [-6.174, -6.129, -13.914], [-6.15, -2.64, -13.839], [-3.108, -0.952, -13.814], [-3.104, -7.887, -13.72], [-3.084, -4.297, -13.733], [-6.146, -1.071, -11.7], [-3.079, -5.508, -11.577], [-6.152, -5.394, -11.598], [-1.6, -2.09, -11.549], [-4.629, -6.461, -11.432], [-7.681, -6.425, -11.398], [-4.554, -2.089, -11.519], [-3.076, -0.97, -11.469], [-9.234, -8.729, -10.093], [-3.075, -4.354, -10.045], [-6.155, -4.332, -10.046], [-1.547, -3.259, -10.036], [-4.606, -3.264, -10.025], [-4.609, -7.622, -9.974], [-7.7, -7.621, -9.977], [-6.153, -8.677, -9.976], [-6.155, -1.089, -8.51], [-1.543, -2.172, -8.479], [-3.076, -5.424, -8.477], [-6.156, -5.427, -8.485], [-4.611, -2.172, -8.473], [-4.61, -6.518, -8.454], [-7.701, -6.517, -8.451], [-3.077, -1.08, -8.448], [-3.078, -8.708, -6.949], [-3.077, -4.342, -6.932], [-1.537, -3.258, -6.934], [-6.156, -4.348, -6.934], [-4.618, -3.259, -6.931], [-4.616, -7.615, -6.924], [-7.696, -7.616, -6.924], [-6.156, -8.706, -6.918], [-7.697, -6.528, -5.386], [-6.156, -1.085, -5.398], [-4.616, -6.528, -5.386], [-3.078, -1.087, -5.382], [-4.618, -2.175, -5.389], [-6.157, -5.44, -5.392], [-1.538, -2.175, -5.39], [-3.078, -5.437, -5.392], [-6.157, -4.354, -3.848], [-7.696, -7.619, -3.848], [-3.079, -4.354, -3.848], [-4.618, -7.619, -3.848], [-3.079, 0.0, -3.848], [-4.618, -3.265, -3.848], [0.0, 0.0, -3.848], [-1.539, -3.265, -3.848], [-4.618, -2.177, -2.309], [-6.157, -5.442, -2.309], [-1.539, -2.177, -2.309], [-3.079, -5.442, -2.309], [-4.618, -6.531, -2.309], [-3.079, -1.088, -2.309], [-7.696, -6.531, -2.309], [-6.157, -1.088, -2.309], [-3.079, 0.0, -0.77], [-4.618, -3.265, -0.77], [0.0, 0.0, -0.77], [-1.539, -3.265, -0.77], [-3.079, -4.354, -0.77], [-4.618, -7.619, -0.77], [-6.157, -4.354, -0.77], [-7.696, -7.619, -0.77], [-4.618, -6.531, 0.77], [-3.079, -1.088, 0.77], [-7.696, -6.531, 0.77], [-6.157, -1.088, 0.77], [-1.539, -2.177, 0.77], [-3.079, -5.442, 0.77], [-4.618, -2.177, 0.77], [-6.157, -5.442, 0.77], [-3.079, -4.354, 2.309], [-4.618, -7.619, 2.309], [-6.157, -4.354, 2.309], [-7.696, -7.619, 2.309], [0.0, 0.0, 2.309], [-1.539, -3.265, 2.309], [-3.079, 0.0, 2.309], [-4.618, -3.265, 2.309], [-1.539, -2.177, 3.848], [-3.079, -5.442, 3.848], [-4.618, -2.177, 3.848], [-6.157, -5.442, 3.848], [-7.696, -6.531, 3.848], [-6.157, -1.088, 3.848], [-4.618, -6.531, 3.848], [-3.079, -1.088, 3.848], [0.0, 0.014, 5.372], [-1.544, -3.261, 5.369], [-3.091, 0.011, 5.377], [-4.624, -3.268, 5.418], [-6.167, -4.353, 5.39], [-7.703, -7.603, 5.4], [-3.079, -4.353, 5.395], [-4.624, -7.605, 5.399], [-1.553, -2.148, 6.893], [-3.096, -1.091, 6.893], [-6.163, -1.09, 6.896], [-6.177, -5.441, 6.947], [-3.081, -5.437, 6.955], [-4.628, -6.508, 6.96], [-7.707, -6.533, 6.973], [-4.628, -2.196, 7.002], [-1.557, -3.154, 8.381], [-6.235, -4.255, 8.434], [-3.11, -8.594, 8.311], [-6.154, -8.652, 8.367], [-3.04, -4.258, 8.462], [-4.635, -7.57, 8.502], [-7.707, -7.684, 8.516], [-4.645, -3.231, 8.614], [-7.743, -6.386, 10.653], [-4.635, -1.258, 10.645], [-1.563, -3.018, 10.719], [-4.662, -4.71, 10.776], [-4.655, -8.2, 10.832], [-3.665, -2.925, 12.165], [-6.725, -8.152, 12.156], [-3.641, -6.45, 12.197], [-6.7, -4.694, 12.262], [-0.52, -1.231, 12.13], [-2.601, -4.697, 13.46], [-2.603, -1.219, 13.433], [-8.727, -8.188, 13.443], [-5.665, -2.944, 13.479], [-5.696, -6.435, 13.495], [-6.891, -7.744, 17.01], [-3.806, -6.0, 17.011], [-6.886, -4.262, 17.001], [-3.803, -2.519, 17.004], [-0.732, -0.777, 17.002], [-2.773, -0.776, 18.37], [-2.775, -7.741, 18.374], [-5.854, -6.002, 18.373], [-2.773, -4.26, 18.371], [-5.85, -2.517, 18.358], [-7.91, -6.002, 19.74], [-4.837, -4.257, 19.736], [-1.755, -2.52, 19.737], [-4.836, -0.777, 19.736], [-4.832, -7.744, 19.742]]}}, {"contact_face": "(0001)", "contact_strains_percent": [5.3, -6.4], "area_angstrom2": 67.0, "formula": "C88Si70Y36", "electron_barrier_eV": 1.0, "hole_barrier_eV": 1.22, "interface_energy_J_per_m2": 1.19, "k_mesh": [4, 4, 1], "largest_force_eV_per_angstrom": 0.164, "relaxation_settled": true, "thickest_mixed_layer_angstrom": 0.0, "contact_atoms": 54, "contact_atoms_over_3.6_angstrom_from_the_semiconductors": 42, "structure_from_the_learned_potential": {"lattice_angstrom": [[-6.157, 4.354, 0.0], [-3.079, -8.707, 0.0], [-1.084, 3.444, 39.689]], "species": ["Y", "Y", "Y", "Y", "Y", "Y", "C", "C", "C", "C", "C", "C", "Y", "Y", "Y", "Y", "Y", "Y", "C", "C", "C", "C", "Si", "Si", "Si", "Si", "C", "Si", "Si", "Si", "Si", "Si", "C", "C", "C", "Si", "C", "C", "C", "C", "Si", "Si", "Si", "Si", "C", "Si", "C", "C", "Si", "Si", "C", "C", "Si", "C", "Si", "C", "C", "Si", "Si", "C", "Si", "C", "Si", "C", "Si", "C", "Si", "C", "Si", "C", "Si", "C", "Si", "C", "Si", "C", "Si", "C", "Si", "C", "Si", "C", "Si", "C", "Si", "C", "Si", "C", "Si", "C", "Si", "C", "Si", "C", "Si", "C", "Si", "C", "Si", "C", "Si", "C", "Si", "C", "Si", "C", "Si", "C", "Si", "C", "Si", "C", "Si", "C", "Si", "C", "Si", "C", "Si", "C", "Si", "C", "Si", "C", "Si", "C", "Si", "C", "Si", "C", "Si", "C", "Si", "C", "Si", "C", "Si", "C", "Si", "C", "C", "C", "C", "C", "Si", "Si", "Si", "Si", "C", "Si", "Si", "Si", "Si", "Si", "C", "C", "C", "C", "Y", "Y", "Y", "Y", "Y", "Y", "C", "C", "C", "C", "C", "C", "Y", "Y", "Y", "Y", "Y", "Y", "Y", "Y", "Y", "Y", "Y", "Y", "C", "C", "C", "C", "C", "C", "Y", "Y", "Y", "Y", "Y", "Y"], "cartesian_positions_angstrom": [[-2.15, -0.544, -16.587], [-2.124, -4.183, -16.554], [-5.243, -5.628, -16.538], [-8.263, -3.473, -16.51], [-5.202, 1.61, -16.495], [-5.229, -2.019, -16.487], [-1.11, -2.394, -15.35], [-4.197, -7.529, -15.334], [-4.188, -3.933, -15.243], [-7.244, -1.677, -15.251], [-4.177, -0.292, -15.208], [-7.239, -5.352, -15.186], [-3.136, -5.866, -13.904], [-3.098, -2.218, -13.902], [-6.223, 3.595, -13.804], [-3.089, 1.355, -13.8], [-6.184, -0.029, -13.725], [-6.166, -3.738, -13.684], [-6.159, -5.461, -11.661], [-3.065, -1.058, -11.639], [-6.182, -1.109, -11.549], [-3.072, -5.412, -11.536], [-4.669, 2.254, -11.495], [-4.633, -2.084, -11.476], [-7.72, -2.119, -11.466], [-1.497, -2.089, -11.459], [-6.158, 3.312, -11.464], [-4.594, -6.46, -11.456], [-6.155, -4.377, -10.091], [-3.076, 0.0, -10.081], [-6.163, -0.012, -10.048], [-3.077, -4.35, -10.041], [-4.625, 1.072, -10.02], [-4.62, -3.276, -10.016], [-1.538, -3.273, -10.004], [-3.079, -8.694, -9.998], [-7.691, -3.282, -9.995], [-4.62, -7.62, -9.986], [-3.079, -1.084, -8.5], [-6.16, -5.439, -8.499], [-4.621, 2.175, -8.478], [-4.62, -2.176, -8.476], [-1.538, -2.172, -8.466], [-7.691, -2.173, -8.464], [-3.077, -5.436, -8.473], [-4.62, -6.522, -8.461], [-6.156, -1.083, -8.476], [-6.158, 3.269, -8.453], [-6.159, -4.353, -6.947], [-3.08, -0.001, -6.946], [-4.619, -3.265, -6.932], [-4.616, 1.09, -6.932], [-3.078, -4.353, -6.932], [-1.54, -3.264, -6.925], [-6.156, 0.002, -6.936], [-7.696, -3.264, -6.925], [-4.62, -7.618, -6.924], [-3.078, -8.706, -6.922], [-4.618, -2.176, -5.392], [-6.157, -5.44, -5.396], [-4.616, 2.177, -5.391], [-6.157, -1.086, -5.39], [-1.539, -2.175, -5.388], [-3.079, -5.442, -5.388], [-4.619, -6.53, -5.388], [-3.079, -1.087, -5.396], [-7.695, -2.176, -5.388], [-6.156, 3.266, -5.384], [-3.079, 0.0, -3.848], [-4.618, -3.265, -3.848], [-6.157, -4.354, -3.848], [-4.618, 1.088, -3.848], [0.0, 0.0, -3.848], [-1.539, -3.265, -3.848], [-3.079, -4.354, -3.848], [-1.539, 1.088, -3.848], [-6.157, 0.0, -3.848], [-7.696, -3.265, -3.848], [-4.618, -6.531, -2.309], [-3.079, -1.088, -2.309], [-4.618, -2.177, -2.309], [-6.157, -5.442, -2.309], [-7.696, -2.177, -2.309], [-6.157, 3.265, -2.309], [-1.539, -2.177, -2.309], [-3.079, -5.442, -2.309], [-4.618, 2.177, -2.309], [-6.157, -1.088, -2.309], [-3.079, -4.354, -0.77], [-1.539, 1.088, -0.77], [-3.079, 0.0, -0.77], [-4.618, -3.265, -0.77], [-6.157, 0.0, -0.77], [-7.696, -3.265, -0.77], [0.0, 0.0, -0.77], [-1.539, -3.265, -0.77], [-6.157, -4.354, -0.77], [-4.618, 1.088, -0.77], [-1.539, -2.177, 0.77], [-3.079, -5.442, 0.77], [-4.618, -6.531, 0.77], [-3.079, -1.088, 0.77], [-4.618, 2.177, 0.77], [-6.157, -1.088, 0.77], [-7.696, -2.177, 0.77], [-6.157, 3.265, 0.77], [-4.618, -2.177, 0.77], [-6.157, -5.442, 0.77], [0.0, 0.0, 2.309], [-1.539, -3.265, 2.309], [-3.079, -4.354, 2.309], [-1.539, 1.088, 2.309], [-6.157, -4.354, 2.309], [-4.618, 1.088, 2.309], [-6.157, 0.0, 2.309], [-7.696, -3.265, 2.309], [-3.079, 0.0, 2.309], [-4.618, -3.265, 2.309], [-7.696, -2.177, 3.848], [-6.157, 3.265, 3.848], [-1.539, -2.177, 3.848], [-3.079, -5.442, 3.848], [-4.618, -2.177, 3.848], [-6.157, -5.442, 3.848], [-4.618, 2.177, 3.848], [-6.157, -1.088, 3.848], [-4.618, -6.531, 3.848], [-3.079, -1.088, 3.848], [-6.162, 0.009, 5.385], [-7.697, -3.261, 5.412], [-0.001, -0.001, 5.392], [-1.544, -3.261, 5.41], [-3.072, 0.006, 5.383], [-4.618, -3.262, 5.372], [-6.156, -4.349, 5.388], [-4.616, 1.093, 5.393], [-3.08, -4.355, 5.39], [-1.538, 1.092, 5.391], [-4.619, -2.156, 6.912], [-3.072, -1.101, 6.912], [-6.162, -1.087, 6.913], [-3.084, -5.464, 6.923], [-6.16, 3.247, 6.926], [-6.153, -5.45, 6.926], [-4.623, -6.543, 6.961], [-4.614, 2.18, 6.963], [-7.695, -2.184, 6.999], [-1.542, -2.202, 7.004], [-4.611, -3.217, 8.372], [-3.123, -4.28, 8.38], [-3.087, -8.63, 8.385], [-3.083, 0.063, 8.378], [-6.104, -4.264, 8.386], [-6.132, 0.072, 8.39], [-1.548, 1.067, 8.462], [-4.607, 1.12, 8.47], [-7.69, -3.248, 8.56], [-1.55, -3.288, 8.577], [-1.506, -1.524, 10.625], [-4.616, -6.526, 10.646], [-4.603, -2.941, 10.707], [-7.69, -0.828, 10.712], [-7.672, -4.446, 10.799], [-4.591, 0.605, 10.821], [-0.477, 0.175, 12.141], [-6.644, 0.902, 12.139], [-3.538, -4.93, 12.182], [-6.624, -2.724, 12.165], [-3.54, 2.328, 12.182], [-3.53, -1.323, 12.203], [-2.499, -3.186, 13.432], [-2.518, -6.812, 13.439], [-2.479, 0.436, 13.435], [-5.601, 2.613, 13.446], [-5.565, -4.64, 13.449], [-5.585, -1.023, 13.465], [-6.984, 0.324, 16.944], [-3.906, -1.853, 16.945], [-3.908, -5.477, 16.939], [-0.83, -0.399, 16.931], [-6.98, -3.301, 16.944], [-3.904, 1.776, 16.942], [-2.864, -3.77, 18.302], [-5.94, -1.596, 18.308], [-5.939, -5.225, 18.306], [-2.861, -0.144, 18.302], [-2.866, -7.394, 18.288], [-5.944, 2.038, 18.292], [-4.892, 0.107, 19.662], [-1.81, -2.073, 19.662], [-7.973, -1.347, 19.659], [-7.975, -4.97, 19.649], [-4.89, -3.527, 19.671], [-4.887, -7.156, 19.663]]}, "structure_relaxed_in_r2scan": {"lattice_angstrom": [[-6.157, 4.354, 0.0], [-3.079, -8.707, 0.0], [-0.807, 3.981, 39.709]], "species": ["Y", "Y", "Y", "Y", "Y", "Y", "C", "C", "C", "C", "C", "C", "Y", "Y", "Y", "Y", "Y", "Y", "C", "C", "C", "C", "Si", "Si", "Si", "Si", "C", "Si", "Si", "Si", "Si", "Si", "C", "C", "C", "Si", "C", "C", "C", "C", "Si", "Si", "Si", "Si", "C", "Si", "C", "C", "Si", "Si", "C", "C", "Si", "C", "Si", "C", "C", "Si", "Si", "C", "Si", "C", "Si", "C", "Si", "C", "Si", "C", "Si", "C", "Si", "C", "Si", "C", "Si", "C", "Si", "C", "Si", "C", "Si", "C", "Si", "C", "Si", "C", "Si", "C", "Si", "C", "Si", "C", "Si", "C", "Si", "C", "Si", "C", "Si", "C", "Si", "C", "Si", "C", "Si", "C", "Si", "C", "Si", "C", "Si", "C", "Si", "C", "Si", "C", "Si", "C", "Si", "C", "Si", "C", "Si", "C", "Si", "C", "Si", "C", "Si", "C", "Si", "C", "Si", "C", "Si", "C", "Si", "C", "Si", "C", "C", "C", "C", "C", "Si", "Si", "Si", "Si", "C", "Si", "Si", "Si", "Si", "Si", "C", "C", "C", "C", "Y", "Y", "Y", "Y", "Y", "Y", "C", "C", "C", "C", "C", "C", "Y", "Y", "Y", "Y", "Y", "Y", "Y", "Y", "Y", "Y", "Y", "Y", "C", "C", "C", "C", "C", "C", "Y", "Y", "Y", "Y", "Y", "Y"], "cartesian_positions_angstrom": [[-2.149, -0.509, -16.563], [-2.124, -4.16, -16.535], [-5.24, -5.598, -16.493], [-8.259, -3.436, -16.456], [-5.188, 1.645, -16.435], [-5.226, -1.988, -16.439], [-1.117, -2.381, -15.363], [-4.207, -7.499, -15.312], [-4.168, -3.925, -15.191], [-7.242, -1.632, -15.262], [-4.149, -0.281, -15.211], [-7.224, -5.284, -15.199], [-3.142, -5.849, -13.883], [-3.102, -2.204, -13.901], [-6.247, 3.597, -13.787], [-3.089, 1.352, -13.743], [-6.211, 0.02, -13.729], [-6.184, -3.751, -13.648], [-6.158, -5.467, -11.667], [-3.054, -1.05, -11.652], [-6.168, -1.143, -11.571], [-3.062, -5.387, -11.541], [-4.682, 2.246, -11.528], [-4.605, -2.034, -11.404], [-7.717, -2.124, -11.467], [-1.482, -2.093, -11.492], [-6.15, 3.332, -11.458], [-4.587, -6.462, -11.468], [-6.16, -4.384, -10.085], [-3.069, 0.004, -10.059], [-6.156, -0.007, -10.034], [-3.065, -4.345, -10.026], [-4.62, 1.069, -10.026], [-4.614, -3.28, -10.014], [-1.529, -3.269, -10.009], [-3.078, -8.688, -9.984], [-7.689, -3.279, -9.987], [-4.616, -7.614, -9.983], [-3.075, -1.09, -8.496], [-6.157, -5.442, -8.498], [-4.62, 2.174, -8.48], [-4.617, -2.175, -8.464], [-1.529, -2.173, -8.465], [-7.691, -2.174, -8.46], [-3.074, -5.436, -8.469], [-4.618, -6.523, -8.459], [-6.154, -1.087, -8.476], [-6.154, 3.27, -8.447], [-6.16, -4.355, -6.946], [-3.076, -0.0, -6.942], [-4.618, -3.268, -6.932], [-4.614, 1.088, -6.934], [-3.075, -4.354, -6.93], [-1.537, -3.265, -6.927], [-6.154, 0.003, -6.933], [-7.695, -3.265, -6.923], [-4.616, -7.618, -6.923], [-3.077, -8.708, -6.919], [-4.618, -2.177, -5.39], [-6.157, -5.44, -5.396], [-4.616, 2.176, -5.391], [-6.156, -1.087, -5.391], [-1.538, -2.176, -5.388], [-3.078, -5.441, -5.387], [-4.618, -6.53, -5.387], [-3.078, -1.088, -5.395], [-7.695, -2.176, -5.387], [-6.156, 3.264, -5.381], [-3.079, 0.0, -3.848], [-4.618, -3.265, -3.848], [-6.157, -4.354, -3.848], [-4.618, 1.088, -3.848], [0.0, 0.0, -3.848], [-1.539, -3.265, -3.848], [-3.079, -4.354, -3.848], [-1.539, 1.088, -3.848], [-6.157, 0.0, -3.848], [-7.696, -3.265, -3.848], [-4.618, -6.531, -2.309], [-3.079, -1.088, -2.309], [-4.618, -2.177, -2.309], [-6.157, -5.442, -2.309], [-7.696, -2.177, -2.309], [-6.157, 3.265, -2.309], [-1.539, -2.177, -2.309], [-3.079, -5.442, -2.309], [-4.618, 2.177, -2.309], [-6.157, -1.088, -2.309], [-3.079, -4.354, -0.77], [-1.539, 1.088, -0.77], [-3.079, 0.0, -0.77], [-4.618, -3.265, -0.77], [-6.157, 0.0, -0.77], [-7.696, -3.265, -0.77], [0.0, 0.0, -0.77], [-1.539, -3.265, -0.77], [-6.157, -4.354, -0.77], [-4.618, 1.088, -0.77], [-1.539, -2.177, 0.77], [-3.079, -5.442, 0.77], [-4.618, -6.531, 0.77], [-3.079, -1.088, 0.77], [-4.618, 2.177, 0.77], [-6.157, -1.088, 0.77], [-7.696, -2.177, 0.77], [-6.157, 3.265, 0.77], [-4.618, -2.177, 0.77], [-6.157, -5.442, 0.77], [0.0, 0.0, 2.309], [-1.539, -3.265, 2.309], [-3.079, -4.354, 2.309], [-1.539, 1.088, 2.309], [-6.157, -4.354, 2.309], [-4.618, 1.088, 2.309], [-6.157, 0.0, 2.309], [-7.696, -3.265, 2.309], [-3.079, 0.0, 2.309], [-4.618, -3.265, 2.309], [-7.696, -2.177, 3.848], [-6.157, 3.265, 3.848], [-1.539, -2.177, 3.848], [-3.079, -5.442, 3.848], [-4.618, -2.177, 3.848], [-6.157, -5.442, 3.848], [-4.618, 2.177, 3.848], [-6.157, -1.088, 3.848], [-4.618, -6.531, 3.848], [-3.079, -1.088, 3.848], [-6.163, 0.008, 5.382], [-7.694, -3.266, 5.414], [0.002, 0.001, 5.382], [-1.542, -3.262, 5.406], [-3.073, 0.008, 5.373], [-4.616, -3.26, 5.371], [-6.15, -4.349, 5.389], [-4.614, 1.094, 5.392], [-3.081, -4.354, 5.389], [-1.536, 1.09, 5.39], [-4.623, -2.149, 6.904], [-3.074, -1.098, 6.901], [-6.162, -1.078, 6.911], [-3.08, -5.464, 6.931], [-6.154, 3.243, 6.925], [-6.147, -5.441, 6.933], [-4.619, -6.53, 6.941], [-4.604, 2.186, 6.95], [-7.687, -2.183, 6.99], [-1.546, -2.205, 6.989], [-4.61, -3.182, 8.377], [-3.137, -4.272, 8.402], [-3.071, -8.582, 8.325], [-3.093, 0.09, 8.338], [-6.086, -4.288, 8.45], [-6.145, 0.075, 8.404], [-1.544, 1.034, 8.461], [-4.609, 1.143, 8.485], [-7.684, -3.238, 8.587], [-1.559, -3.286, 8.565], [-1.538, -1.562, 10.584], [-4.674, -6.524, 10.629], [-4.622, -3.064, 10.718], [-7.701, -0.91, 10.652], [-7.697, -4.497, 10.796], [-4.612, 0.549, 10.808], [-0.51, 0.074, 12.133], [-6.686, 0.826, 12.129], [-3.564, -5.025, 12.212], [-6.682, -2.825, 12.181], [-3.586, 2.262, 12.195], [-3.556, -1.383, 12.151], [-2.527, -3.264, 13.388], [-2.562, -6.892, 13.416], [-2.522, 0.362, 13.389], [-5.657, 2.538, 13.41], [-5.616, -4.71, 13.435], [-5.632, -1.087, 13.389], [-6.976, 0.361, 16.965], [-3.904, -1.816, 16.965], [-3.902, -5.443, 16.965], [-0.823, -0.36, 16.959], [-6.978, -3.265, 16.971], [-3.896, 1.815, 16.97], [-2.863, -3.739, 18.309], [-5.939, -1.568, 18.323], [-5.939, -5.194, 18.327], [-2.862, -0.113, 18.32], [-2.866, -7.366, 18.308], [-5.942, 2.064, 18.306], [-4.897, 0.135, 19.66], [-1.815, -2.045, 19.654], [-7.975, -1.318, 19.657], [-7.98, -4.944, 19.652], [-4.892, -3.496, 19.665], [-4.893, -7.125, 19.665]]}}], "run_times": ["structure search with the learned potential PET-MAD, 2 runs (157 to 194 atoms): 797 to 1,130 s each on 16 vCPUs (AMD EPYC).", "r²SCAN relaxation in our DFT code, 2 runs (157 to 194 atoms): 208 to 409 s each on 16 vCPUs (Intel Xeon).", "r²SCAN single point in our DFT code (157 atoms): 379 s on 16 vCPUs (AMD EPYC).", "r²SCAN single point in our DFT code (194 atoms): 152 s on 16 vCPUs (AMD EPYC)."]}